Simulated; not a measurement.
{"formula": "C22H32N12O10Zn", "space_group": "P-1", "property": "spin–orbit splittings at the band edges", "method": {"name": "r²SCAN with spin–orbit coupling", "program": "dft", "known_error": "In our tests on 11 semiconductors with no atom heavier than tellurium, r²SCAN's split-off energies were typically 5% under the measured ones (in Carrier and Wei, arXiv:cond-mat/0403409), while its gaps are usually too narrow, and its spin splittings have had only one test against measurement (Sakano et al., arXiv:1205.3005)."}, "notes": ["The bands, and so the gap, were made self-consistent with spin–orbit coupling, with no atom moved.", "The crystal has an inversion, which with time reversal keeps every level twofold, so no band's spins are split.", "Coordinates of k are in the reciprocal axes of the conventional cell.", "The remaining notes are on the crystal's structure and ground state.", "In a crystal of molecules, the gap in r²SCAN+rVV10 was typically 35 to 45% narrower than by G₀W₀ in our tests."], "structure": {"cell": {"a": 8.368, "b": 8.742, "c": 10.787, "alpha": 110.33, "beta": 107.41, "gamma": 102.51}, "sites": [["Zn", "1a", 0, 0, 0], ["C", "2i", 0.0679, 0.2839, 0.4528], ["C", "2i", 0.1149, 0.4951, 0.887], ["C", "2i", 0.1831, 0.1688, 0.6241], ["C", "2i", 0.2556, 0.4598, 0.9639], ["C", "2i", 0.289, 0.6401, 0.8068], ["C", "2i", 0.3325, 0.1309, 0.6933], ["C", "2i", 0.3311, 0.7339, 0.4481], ["C", "2i", 0.362, 0.2633, 0.4976], ["C", "2i", 0.4226, 0.5168, 0.9599], ["C", "2i", 0.4362, 0.6067, 0.876], ["C", "2i", 0.4866, 0.1641, 0.6684], ["O", "2i", 0.0426, 0.1485, 0.6419], ["O", "2i", 0.072, 0.9245, 0.1674], ["O", "2i", 0.1219, 0.2662, 0.1551], ["O", "2i", 0.2405, 0.011, 0.9877], ["O", "2i", 0.3695, 0.3161, 0.4073], ["N", "2i", 0.1294, 0.5858, 0.8113], ["N", "2i", 0.2107, 0.2367, 0.5289], ["N", "2i", 0.3596, 0.0626, 0.7895], ["N", "2i", 0.396, 0.8827, 0.2522], ["N", "2i", 0.4787, 0.9441, 0.1799], ["N", "2i", 0.5036, 0.2299, 0.5734], ["H", "2i", -0.017, 0.4478, 0.8858], ["H", "2i", 0.0062, 0.8141, 0.6597], ["H", "2i", 0.0213, 0.7091, 0.4919], ["H", "2i", 0.0074, 0.898, 0.2238], ["H", "2i", 0.0311, 0.3124, 0.1789], ["H", "2i", 0.1263, 0.41, 0.4563], ["H", "2i", 0.1858, 0.9049, 0.2021], ["H", "2i", 0.2065, 0.2775, 0.2462], ["H", "2i", 0.2307, 0.3869, 0.0236], ["H", "2i", 0.2633, 0.8195, 0.4235], ["H", "2i", 0.2756, 0.0272, 0.912], ["H", "2i", 0.2432, 0.5981, 0.3762], ["H", "2i", 0.3002, 0.7162, 0.7468], ["H", "2i", 0.3364, 0.9904, 0.0524], ["H", "2i", 0.3649, 0.7577, 0.5603], ["H", "2i", 0.4396, 0.3443, 0.1332]], "relaxed_in": "r²SCAN+rVV10", "starting_structure": "a measured one from the Crystallography Open Database"}, "values": {"r²SCAN_gap_without_the_coupling_eV": 3.02, "r²SCAN_gap_with_the_coupling_eV": 3.02, "valence_top_at": "zone-boundary point k = (0, 0.5, −0.5)", "conduction_bottom_at": "zone-boundary point k = (0.5, 0, 0)", "valence_spin_splitting_meV": 0, "valence_spin_splitting_coefficient_α_eV_Å": 0, "conduction_spin_splitting_meV": 0, "conduction_spin_splitting_coefficient_α_eV_Å": 0}, "ground_state": {"method": "r²SCAN+rVV10", "program": "dft", "energy_above_hull_meV_per_atom": 180, "magnetic_order": "none"}, "notes_on_the_results": {"notes": ["Without the coupling, neither edge is a threefold level that lies clear of the other bands, so no split-off energy is given.", "The remaining notes are on the crystal's structure and ground state.", "Its volume ends 5% smaller than in the measured structure from which it began. The calculation leaves out thermal and zero-point expansion."]}, "run_times": {"this_property": ["r²SCAN single point, 2 runs (77 atoms): 17 s (18 k-points) and 36 s (80 k-points) on 16 vCPUs (Intel Xeon).", "r²SCAN single point with band energies, 3 runs (77 atoms, 18 k-points): from 27 s (bands at 15 k-points) to 59 s (bands at 97 k-points) on 16 vCPUs (Intel Xeon), summing to 2.3 min.", "r²SCAN+SOC single point with band energies (77 atoms, 18 k-points, with a search for the band edges over many further k-points): 56 s on 16 vCPUs (Intel Xeon).", "Together these used 66 vCPU-minutes."]}}